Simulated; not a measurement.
{"formula": "RaAg2SnSe4", "space_group": "I222", "property": "band gap", "method": {"name": "HSE06, without phonons or spin–orbit coupling, but for the values that name the coupling", "program": "dft", "known_error": "In our tests on 80 compounds of Cu or Ag, HSE06 missed the measured gap by 0.35 eV on average, and was usually too narrow."}, "notes": ["The change that spin–orbit coupling makes to the gap is from HSE06 made self-consistent with it.", "Coordinates of k are in the reciprocal axes of the conventional cell.", "The remaining notes are on the crystal's structure and ground state.", "Nearly all the compounds of Ra from which the hull is built are copies of like elements' compounds, so a missing competing phase is likelier than usual."], "structure": {"cell": {"a": 7.107, "b": 7.594, "c": 8.534}, "sites": [["Ag", "4i", 0, 0, 0.3239], ["Ra", "2b", 0.5, 0, 0], ["Sn", "2d", 0, 0.5, 0], ["Se", "8k", 0.2052, 0.3058, 0.1713]], "relaxed_in": "r²SCAN+rVV10", "starting_structure": "a calculated one, made by putting other elements into a structure from the Materials Project or the Crystallography Open Database, with its cell estimated from like compounds, by learned potentials and a fit to DFT's volumes"}, "values": {"band_gap_eV": 1.0, "gap_type": "indirect", "valence_top_at": "zone-boundary point k = (0, 0, 1)", "conduction_bottom_at": "Γ", "least_direct_gap_eV": 1.29, "least_direct_gap_at": "zone-boundary point k = (0, 0, 1)", "band_gap_with_spin_orbit_eV": 1.0, "least_direct_gap_with_spin_orbit_eV": 1.29}, "ground_state": {"method": "r²SCAN+rVV10", "program": "dft", "energy_above_hull_meV_per_atom": 0, "band_gap_eV": 0.51, "band_gap_with_spin_orbit_eV": 0.51, "magnetic_order": "none"}, "run_times": {"this_property": ["HSE06 single point with band energies (8 atoms, 4×4×4 k-mesh, bands at 1 k-point): 16 s on 32 vCPUs (AMD EPYC).", "HSE06 single point, 2 runs (8 atoms): 15 s (16 k-points) and 44 s (4×4×4 k-mesh) on 16 vCPUs (Intel Xeon).", "HSE06+SOC single point (8 atoms, 16 k-points): 2.0 min on 32 vCPUs (Intel Xeon).", "Together these used 88 vCPU-minutes."]}}